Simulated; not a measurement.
{"formula": "NaAsSe2", "space_group": "Pbca", "property": "relaxed structure and ground state", "method": {"name": "LDA", "program": "dft", "in_general": "The crystal is relaxed with density functional theory in a plane-wave PAW code, using LDA, the local density approximation, with spin. DFT starts from a learned potential's guess (PET-MAD or PET-OMat) where that lies near the starting structure, and from the starting structure too where the guess goes far. A few collinear magnetic orders are tried wherever a moment survives, and the relaxation keeps the starting symmetry unless such an order lowers it. All this is at 0 K, for perfectly ordered crystals, without zero-point energy, spin–orbit coupling, a Hubbard U or long-range dispersion forces.", "caveats": ["Its PAW files were made for PBE, and in tests two programs' LDA formation energies typically differed by 0.01 eV per atom, and by 0.02 in oxides."]}, "values": {"volume_Å3_per_atom": 23.82, "density_g_per_cm3": 4.46, "formation_energy_eV_per_atom": -0.51, "band_gap_eV": 0.86, "least_direct_gap_eV": 0.93, "magnetic_order": "none"}, "structure": {"cell": {"a": 5.661, "b": 23.422, "c": 11.496}, "sites": [["Na", "8c", 0.2286, 0.2506, 0.1228], ["Na", "8c", 0.2427, 0.4991, 0.6238], ["As", "8c", 0.2144, 0.6102, 0.8546], ["As", "8c", 0.2552, 0.1409, 0.3549], ["Se", "8c", 0.1911, 0.1248, 0.1443], ["Se", "8c", 0.2282, 0.2395, 0.373], ["Se", "8c", 0.2228, 0.1254, 0.6438], ["Se", "8c", 0.2429, 0.5118, 0.874]], "relaxed_in": "LDA", "starting_structure": "a measured one from the Crystallography Open Database", "before_relaxation": {"space_group": "Pbca", "cell": {"a": 5.83, "b": 24.27, "c": 11.82}, "sites": [["Na", "8c", 0.199, 0.2481, 0.1247], ["Na", "8c", 0.2401, 0.5007, 0.6266], ["As", "8c", 0.2122, 0.6122, 0.8565], ["As", "8c", 0.2252, 0.1385, 0.3559], ["Se", "8c", 0.1426, 0.1219, 0.1553], ["Se", "8c", 0.2031, 0.2331, 0.3734], ["Se", "8c", 0.2068, 0.1284, 0.6553], ["Se", "8c", 0.2405, 0.5182, 0.8761]]}}, "measured": ["Measured at an unlisted temperature: a = 5.830 Å, b = 24.270 Å and c = 11.820 Å (Eisenmann and Schäfer, Zeitschrift für anorganische und allgemeine Chemie 456, 87, 1979; COD 1527333). The relaxed volume is 8.9% smaller. In the measured cell, the relaxed fractional coordinates put the farthest atom 0.32 Å from its measured place."], "notes_on_the_results": {"notes": ["Relaxed NaAsSe₂: space group Pbca, 64 atoms in the primitive cell, 23.82 Å³ per atom, 4.46 g/cm³", "Neighbours: Na1 and Na2 have 6 Se at 2.84 to 2.97 Å [NaSe₆ octahedron, angles 80 to 102°]. As1 and As2 have 3 Se at 2.32 to 2.50 Å [AsSe₃ trigonal pyramid]. Se1 and Se3 have 2 As at 2.48 to 2.50 Å (97° apart) and 2 Na at 2.91 to 2.97 Å. Se2 and Se4 have 1 As at 2.32 Å and 4 Na at 2.84 to 2.89 Å. The shortest Na–Na distance is 3.96 Å.", "Formation energy: −0.510 eV per atom, from bcc Na (space group Im-3m), grey As (space group R-3m) and trigonal Se (space group P3_121).", "Magnetism: no moments survive from a start with parallel spins.", "Band gap (LDA): 0.86 eV, indirect, from a point near k = (0.32, 0.07, 0.04) to a point near k = (0.43, 0.08, 0.04). At their nearest, the two edges' k-points lie 0.13 Å⁻¹ apart. The least direct gap is 0.93 eV, at a point near k = (0.4, 0, 0). Here k is in the reciprocal axes of the conventional cell."]}, "run_times": {"this_calculation": ["The learned potential PET-MAD, first guess at the structure, which DFT may not use (64 atoms): 12 s on 4 vCPUs (Intel Xeon).", "LDA single point, 2 runs (64 atoms): 42 s (8 k-points, spin-polarised) and 74 s (30 k-points) on 16 vCPUs.", "LDA relaxation (64 atoms, 12 k-points, 8 steps): 63 s on 16 vCPUs (AMD EPYC).", "LDA single point with band energies, 3 runs (64 atoms, 16 k-points): from 47 s (bands at 17 k-points) to 78 s (bands at 33 k-points) on 16 vCPUs (AMD EPYC), summing to 3.1 min.", "Together these used 98 vCPU-minutes."]}}